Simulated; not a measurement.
{"formula": "Al2CS", "space_group": "P-4m2", "property": "point defect", "of": {"defect": "N on C's site"}, "method": {"name": "HSE06 supercell at one k-point, with the atoms held where r²SCAN left them after a search in PBEsol, and corrected for its size", "program": "VASP 6.6.1, with our DFT code for the band gap and the permittivities, and pydefect 0.10.1 for the correction"}, "notes": ["Charges from +1 to −1 were calculated, in a supercell of 64 atoms whose images lie 10.3 Å apart. There, at one mean-value k-point, away from Γ, VASP relaxed nine defect structures with PBEsol, and then, with r²SCAN, the best at each charge that the defect held. A relaxation stops, often at its first step in the second functional, once it is predicted to gain under 4 meV more in the first or 8 meV in the second, and that gain is counted. One that runs out of steps may have up to 50 meV left. The size correction (after Kumagai and Oba) uses a static permittivity of 9.4 to 11.0 by axis.", "Only the nearest neighbours are listed, so longer bonds may be left out.", "A shallow level's depth isn't the hybrid's own, since the model takes its mass and permittivity from the study in r²SCAN."], "caution": "Some of these results are doubtful; see the notes after them.", "structure": {"cell": {"a": 3.443, "c": 5.131}, "sites": [["Al", "2g", 0, 0.5, 0.1885], ["C", "1a", 0, 0, 0], ["S", "1c", 0.5, 0.5, 0.5]], "relaxed_in": "r²SCAN", "starting_structure": "a calculated one from the Open Quantum Materials Database"}, "values": {"host_band_gap_eV": 1.19, "stable_charges": [1, 0], "transition_levels": [{"charges": "+1/0", "above_valence_band_eV": 1.15, "below_conduction_band_eV": 0.04, "kind": "shallow donor"}]}, "ground_state": {"method": "r²SCAN", "program": "our DFT code", "energy_above_hull_meV_per_atom": 48, "magnetic_order": "none"}, "notes_on_the_results": {"notes": ["VASP then ran HSE06 on two of the defect's structures and on the perfect cell, with the atoms held. Those are the states that were stable in r²SCAN or might become so, and the hybrid hasn't tested any other charge. The valence-band top is the perfect cell's highest level, moved by r²SCAN's step from its k-point to the true top, and the gap of 1.2 eV is HSE06's by our DFT code.", "As the Fermi level rises through the gap, the defect's charge goes from +1 to 0. (+1/0) is shallow: no deeper state of its electron was found, and a hydrogen-like model with a calculated band mass of 0.28 free-electron masses binds it by roughly 0.039 eV. No negative state was found to be stable in the gap.", "Counting from the valence-band top, the study from r²SCAN's energies, in the same gap, has (+1/0) shallow, about 0.039 eV from the conduction-band bottom by a hydrogen-like model.", "At a charge of +1, it has 4 Al at 1.98 Å, where C had 4 Al at 1.97 Å.", "In HSE06 some of the charge is in a band at a charge of 0, so that state is left out.", "At a charge of −1 the extra electrons spread widely from each of the search's usual starting structures that settled in PBEsol, whose conduction band lies too low. So three distorted starting structures were relaxed again at a k-point where that band lies 1.23 eV higher. None gave a settled structure with those electrons localised in the gap. A DX centre isn't ruled out.", "These further numbers aren't settled. A state at a charge of 0 isn't counted, since some of the charge is in a band. If it is counted, then by HSE06's own states, at +1 and 0, (+1/0) lies 0.43 eV inside the conduction band. The energy of so spread an electron depends on the cell. At its one k-point, the perfect crystal's lowest empty level lies 0.82 eV above the conduction-band bottom, and the electron gains up to 0.13 eV by exchange with itself.", "The remaining notes are on the crystal's structure and ground state.", "The crystal lies 48 meV per atom above another structure of this formula, one from OQMD in space group I-42d.", "At its size, the gap in r²SCAN is typically 20 to 40% too narrow, by our tests, and can be under half the real one."], "on_the_method": {"known_error": "Twenty donors' levels were 0.13 eV from measured ones on average, but the eight deeper than 0.1 eV were 0.3 off and the worst 1.2."}}, "run_times": {"this_property": ["Our DFT code, r²SCAN single point (4 atoms, 150 k-points): 5 s on 4 vCPUs (Intel Xeon).", "Our DFT code, HSE06 single point with band energies (4 atoms, 256 k-points, bands at 1 k-point): 13 s on 16 vCPUs (Intel Xeon).", "Our DFT code, r²SCAN single point with band energies (4 atoms, 432 k-points, bands at 4 k-points): 8 s on 4 vCPUs (Intel Xeon).", "Our DFT code, r²SCAN DFPT Γ-point phonons, permittivity and Born charges with their ground state (4 atoms, 256 k-points, further k-points of its own for the field's response): 20 s on 4 vCPUs (AMD EPYC).", "pydefect, finite-size charge corrections, 9 runs: 2 to 3 s each on 4 vCPUs, summing to 19 s.", "Its runs, timed or not, include those on the perfect crystal, and the semilocal search for the defect's structures."]}}